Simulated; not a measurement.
{"formula": "ZnZrN2", "space_group": "P3m1", "property": "second-order optical susceptibility", "method": {"name": "r²SCAN perturbation theory to third order, for the electrons at low frequency with the ions held", "program": "The DFT code, with our own scripts for the figures over directions", "known_error": "In our tests on 17 crystals with gaps over 1.5 eV in r²SCAN, a main entry was typically 15% from the one measured with infrared light and at worst 3 times it, in NaNO₂, and small entries were far rougher."}, "notes": ["The response has local fields but no excitons, and keeps r²SCAN's own gap, which is about 2.5 eV on its k-mesh, though a mesh can miss the band edges.", "d is half of χ⁽²⁾, in Voigt's notation with x along a and z along c. Symmetry, and Kleinman's at low frequency, gives the entries that aren't listed, and all change sign in the inverted crystal.", "A powder's d is Kurtz and Perry's root mean square over orientations, which ignores phase matching. The largest d is a size, without its sign.", "The remaining notes are on the crystal's structure and ground state.", "The gap in r²SCAN is typically 20 to 30% too narrow, by our tests."], "structure": {"cell": {"a": 3.279, "c": 5.275}, "sites": [["Zn", "1a", 0, 0, 0], ["Zr", "1b", "1/3", "2/3", 0.448], ["N", "1a", 0, 0, 0.6332], ["N", "1c", "2/3", "1/3", 0.1899]], "relaxed_in": "r²SCAN", "starting_structure": "a calculated one from the Materials Project"}, "values": {"powder_d_pm_per_V": 10.9, "largest_d_with_pump_and_harmonic_polarised_alike_pm_per_V": 15.0, "light_polarised_for_that_d": "at θ = 65° from z and φ = 30° from x", "d_pm_per_V": {"d22": -11.2, "d33": 9.32, "d31": 5.7}, "refractive_indices_for_light_polarised": {"across c": 2.911, "along c": 2.623}, "miller_ratio_pm_per_V": 0.033}, "ground_state": {"method": "r²SCAN", "program": "dft", "energy_above_hull_meV_per_atom": 0, "magnetic_order": "none"}, "notes_on_the_results": {"notes": ["Miller's ratio is the powder's d over the cube of the mean linear susceptibility. The run bounds its own numerical error at 0.04 pm/V in an entry of d."]}, "run_times": {"this_property": ["r²SCAN DFPT Raman tensors and χ⁽²⁾ with their ground state (4 atoms, 75 k-points, 1,568-point k-mesh for the field's response in a reduced basis): 6.4 min on 16 vCPUs (AMD EPYC)."]}}